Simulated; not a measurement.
{"formula": "Li2In2SiS6", "space_group": "Cc", "property": "Seebeck coefficient against doping and temperature", "of": {"carriers": "holes"}, "method": {"name": "Boltzmann equation at a constant relaxation time, on r²SCAN's bands with spin–orbit coupling", "program": "The DFT code and BoltzTraP2 26.3.1", "known_error": "In our only tests with gaps over 1 eV in r²SCAN, on three oxides and TiCoSb, whose gaps reach 2.2 eV, it fell short of all 14 measured coefficients, typically by a third. Our checks add no k-points between the lines that a note describes, so a value can occasionally be off by several times what they show, above all where many bands cross near an edge, as in a supercell."}, "notes": ["Each mass is that of one parabolic band with as many holes and the same conductivity or Seebeck coefficient.", "The values without an axis are for grains of all orientations side by side. In so low a symmetry the axes are the conductivity's principal ones, which are found anew at each doping and temperature.", "While one sign of carrier conducts, the coefficient depends on how the relaxation time changes with energy, and not on its length. The second set of values has scattering in proportion to the density of states, which in doped crystals missed measurements by more, nearly always falling short, and sometimes had the wrong sign.", "The highest power factor is sought among the dopings of 10¹⁷ to 10²¹ per cm³ that give the coefficient the carriers' own sign, and leave the Fermi level within 0.5 eV of the gap.", "Doping only moves the Fermi level in the static crystal's bands, which is crude at 10²¹ per cm³. Phonon drag and polarons are left out, and whether the crystal can be so doped or so heated isn't calculated.", "The remaining notes are on the crystal's structure and ground state.", "The gap in r²SCAN is typically 20 to 30% too narrow, by our tests."], "values": {"net_doping_per_cm3": [1e+18, 1e+19, 1e+20, 1e+21], "seebeck_coefficient_microvolt_per_K": {"300 K": [591, 396, 218, 80], "600 K": [706, 508, 313, 136], "900 K": [760, 561, 364, 176]}, "seebeck_coefficient_with_scattering_by_density_of_states_microvolt_per_K": {"300 K": [482, 287, 117, 35], "600 K": [612, 414, 224, 72], "900 K": [681, 483, 287, 111]}, "seebeck_coefficient_by_axis_microvolt_per_K": {"best conducting": {"300 K": [571, 376, 203, 76], "600 K": [708, 510, 314, 128], "900 K": [755, 557, 359, 168]}, "second": {"300 K": [617, 420, 235, 75], "600 K": [695, 497, 303, 132], "900 K": [754, 556, 359, 174]}, "third": {"300 K": [590, 395, 218, 96], "600 K": [719, 521, 327, 154], "900 K": [774, 576, 379, 189]}}, "conductivity_over_relaxation_time_1e18_per_ohm_m_s": {"300 K": [0.018, 0.18, 1.7, 13], "600 K": [0.013, 0.13, 1.3, 11], "900 K": [0.01, 0.1, 1.0, 8.7]}, "conductivity_over_relaxation_time_by_axis_1e18_per_ohm_m_s": {"best conducting": {"300 K": [0.024, 0.23, 2.0, 16], "600 K": [0.016, 0.16, 1.5, 13], "900 K": [0.012, 0.12, 1.2, 10]}, "second": {"300 K": [0.019, 0.19, 1.9, 14], "600 K": [0.015, 0.15, 1.4, 11], "900 K": [0.011, 0.11, 1.1, 9.2]}, "third": {"300 K": [0.012, 0.12, 1.1, 8.8], "600 K": [0.0093, 0.093, 0.91, 8.0], "900 K": [0.0076, 0.076, 0.75, 6.8]}}, "fermi_level_below_the_valence_band_top_eV": {"300 K": [-0.1, -0.04, 0.02, 0.13], "600 K": [-0.29, -0.17, -0.05, 0.1], "900 K": [-0.5, -0.32, -0.14, 0.06]}, "conductivity_mass_in_electron_masses": {"300 K": [1.5, 1.5, 1.7, 2.2], "600 K": [2.1, 2.1, 2.2, 2.6], "900 K": [2.8, 2.8, 2.8, 3.2]}, "seebeck_mass_in_electron_masses": {"300 K": [2.1, 2.2, 2.4, 2.8], "600 K": [2.6, 2.6, 2.6, 2.7], "900 K": [2.6, 2.6, 2.6, 2.6]}, "highest_power_factor_over_relaxation_time_1e10_W_per_m_K2_s": {"300 K": 10, "600 K": 21, "900 K": 27}, "doping_at_that_power_factor_per_cm3": {"300 K": 4e+20, "600 K": 6e+20, "900 K": 1e+21}, "seebeck_coefficient_at_that_power_factor_microvolt_per_K": {"300 K": 134, "600 K": 169, "900 K": 179}, "gap_of_these_bands_eV": 2.65}, "structure": {"cell": {"a": 12.17, "b": 7.077, "c": 12.15, "beta": 110.04}, "sites": [["Li", "4a", 0, 0.101, 0], ["Li", "4a", 0.2082, 0.2937, 0.6599], ["In", "4a", 0.0218, 0.4022, 0.3093], ["In", "4a", 0.344, 0.0694, 0.0046], ["Si", "4a", 0.2741, 0.2322, 0.2483], ["S", "4a", 0.0159, 0.2545, 0.4916], ["S", "4a", 0.2007, 0.2563, 0.0638], ["S", "4a", 0.2065, 0.0142, 0.7998], ["S", "4a", 0.2259, 0.4768, 0.3226], ["S", "4a", 0.3953, 0.2293, 0.6189], ["S", "4a", 0.4587, 0.2428, 0.3046]], "relaxed_in": "r²SCAN", "starting_structure": "a measured one from the Crystallography Open Database"}, "ground_state": {"method": "r²SCAN", "program": "dft", "energy_above_hull_meV_per_atom": 0, "magnetic_order": "none"}, "notes_on_the_results": {"notes": ["The bands have a gap of 2.65 eV, against a gap of 2.65 eV without spin–orbit coupling.", "Within 0.3 eV of their top, the valence bands have maxima at Γ (one valley), at Γ (one valley, 0.03 eV lower), at Γ (one valley, 0.21 eV lower), at Γ (one valley, 0.24 eV lower) and further off at other points. Valleys with a barrier of under 15 meV between them count as one. Where two bands cross, the interpolation can make the crossing look like a valley.", "The sums count the calculated bands' states within 1.2 eV of the band edges, with BoltzTraP2's limit on the Fermi function's argument (fd._FD_XMAX) set to 60. For the second set, our script finds the mean squared velocity at each energy in bins of 0.005 meV, on up to eight randomly shifted k-meshes.", "BoltzTraP2 interpolated the bands from 389 k-points that symmetry leaves distinct, and misses further points near the edges by about 1 meV. The crystal's lattice planes lie up to 11.4 Å apart, so each k-point near a band edge was put on a line of 12 across the zone, at right angles to those planes. As a check, the sums were repeated with lines of half as many, and with a Fourier series that is smoother from one line to the next, each time with other random shifts. That changes the given tables of Seebeck coefficients and conductivities by 2% or less, with a coefficient's size taken as at least 86 μV/K and at most 500."]}, "run_times": {"this_property": ["r²SCAN+SOC single point with band energies, 3 runs (22 atoms, 24 k-points): from 21 s (bands at 25 k-points) to 2.7 min (bands at 86 k-points) on 16 vCPUs, summing to 4.2 min.", "r²SCAN+SOC single point with band energies, 2 runs (22 atoms, 24 k-points, bands at 141 k-points): 2.7 to 3.4 min each on 16 vCPUs (Intel Xeon).", "BoltzTraP2, band interpolation and Boltzmann transport, 3 runs (22 atoms, 32 bands): from 23 s (389 irreducible k-points) to 52 s (260 irreducible k-points) on 4 vCPUs (AMD EPYC), summing to 2.1 min.", "BoltzTraP2, band interpolation and search for valleys (22 atoms, 32 bands, 113 irreducible k-points): 2 s on 4 vCPUs (AMD EPYC).", "Together these used 2.9 vCPU-hours."]}}